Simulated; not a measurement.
{"formula": "SrZn2P2", "space_group": "P-3m1", "property": "Seebeck coefficient against doping and temperature", "of": {"carriers": "electrons"}, "method": {"name": "Boltzmann equation at a constant relaxation time, on HSE06's bands with spin–orbit coupling, as our own script fitted them to its levels and r²SCAN's", "program": "The DFT code and BoltzTraP2 26.3.1"}, "notes": ["BoltzTraP2 interpolated the bands from 637 k-points that symmetry leaves distinct, and misses further points near the edges by about 1 meV.", "Each mass is that of one parabolic band with as many electrons and the same conductivity or Seebeck coefficient.", "The values without an axis are for grains of all orientations side by side.", "While one sign of carrier conducts, the coefficient depends on how the relaxation time changes with energy, and not on its length. The second set of values has scattering in proportion to the density of states, which in doped crystals missed measurements by more, nearly always falling short, and sometimes had the wrong sign.", "The highest power factor is sought among the dopings of 10¹⁷ to 10²¹ per cm³ that give the coefficient the carriers' own sign, and leave the Fermi level within 0.5 eV of the gap.", "Doping only moves the Fermi level in the static crystal's bands, which is crude at 10²¹ per cm³. Phonon drag and polarons are left out, and whether the crystal can be so doped or so heated isn't calculated."], "caution": "Some of these results are doubtful; see the notes after them.", "values": {"net_doping_per_cm3": [1e+18, 1e+19, 1e+20, 1e+21], "seebeck_coefficient_microvolt_per_K": {"300 K": [-520, -323, -145, -45], "600 K": [-616, -418, -228, -84], "900 K": [-674, -476, -282, -116]}, "seebeck_coefficient_with_scattering_by_density_of_states_microvolt_per_K": {"300 K": [-466, -272, -102, -17], "600 K": [-557, -360, -172, -46], "900 K": [-612, -414, -222, -74]}, "seebeck_coefficient_by_axis_microvolt_per_K": {"a": {"300 K": [-520, -324, -146, -46], "600 K": [-617, -420, -230, -86], "900 K": [-676, -478, -284, -118]}, "c": {"300 K": [-510, -314, -133, -12], "600 K": [-590, -393, -200, -35], "900 K": [-633, -435, -239, -63]}}, "conductivity_over_relaxation_time_1e18_per_ohm_m_s": {"300 K": [0.084, 0.84, 8.2, 70], "600 K": [0.079, 0.79, 7.8, 68], "900 K": [0.075, 0.74, 7.3, 66]}, "conductivity_over_relaxation_time_by_axis_1e18_per_ohm_m_s": {"a": {"300 K": [0.12, 1.2, 11, 100], "600 K": [0.11, 1.1, 11, 98], "900 K": [0.11, 1.1, 10, 95]}, "c": {"300 K": [0.018, 0.18, 1.7, 9.0], "600 K": [0.015, 0.15, 1.4, 8.0], "900 K": [0.012, 0.12, 1.2, 7.1]}}, "undoped_seebeck_coefficient_microvolt_per_K": {"900 K": -149}, "undoped_seebeck_coefficient_with_scattering_by_density_of_states_microvolt_per_K": {"900 K": 210}, "undoped_seebeck_coefficient_by_axis_microvolt_per_K": {"a": {"900 K": -262}, "c": {"900 K": 561}}, "undoped_conductivity_over_relaxation_time_1e18_per_ohm_m_s": {"900 K": 0.0014}, "undoped_conductivity_over_relaxation_time_by_axis_1e18_per_ohm_m_s": {"a": {"900 K": 0.0018}, "c": {"900 K": 0.00058}}, "undoped_carriers_of_each_sign_per_cm3": {"900 K": 1.1e+16}, "fermi_level_above_the_conduction_band_bottom_eV": {"300 K": [-0.09, -0.03, 0.05, 0.26], "600 K": [-0.24, -0.12, 0.01, 0.24], "900 K": [-0.41, -0.23, -0.04, 0.23]}, "conductivity_mass_in_electron_masses": {"300 K": [0.34, 0.34, 0.34, 0.4], "600 K": [0.36, 0.36, 0.36, 0.41], "900 K": [0.38, 0.38, 0.38, 0.43]}, "seebeck_mass_in_electron_masses": {"300 K": [1.2, 1.2, 1.2, 1.5], "600 K": [1.3, 1.3, 1.3, 1.5], "900 K": [1.3, 1.3, 1.4, 1.4]}, "highest_power_factor_over_relaxation_time_1e10_W_per_m_K2_s": {"300 K": 17, "600 K": 51, "900 K": 90}, "doping_at_that_power_factor_per_cm3": {"300 K": 1e+20, "600 K": 5e+20, "900 K": 7e+20}, "seebeck_coefficient_at_that_power_factor_microvolt_per_K": {"300 K": -130, "600 K": -122, "900 K": -140}, "gap_of_these_bands_eV": 1.45}, "structure": {"cell": {"a": 4.08, "c": 7.103}, "sites": [["Sr", "1a", 0, 0, 0], ["Zn", "2d", "1/3", "2/3", 0.3708], ["P", "2d", "1/3", "2/3", 0.7243]], "relaxed_in": "r²SCAN", "starting_structure": "a calculated one from the Materials Project"}, "ground_state": {"method": "r²SCAN", "program": "dft", "energy_above_hull_meV_per_atom": 0, "magnetic_order": "none"}, "notes_on_the_results": {"notes": ["The bands are r²SCAN's, corrected by a fit to HSE06's own levels at 80 k-points. Near the edges the fit misses a point that is left out of it by about 5 meV, on average.", "The bands have a gap of 1.45 eV, against a gap of 1.08 eV in r²SCAN with spin–orbit coupling.", "Within 0.3 eV of their bottom, the conduction bands have minima at M (3 valleys) and at A (one valley, 0.27 eV higher). Valleys with a barrier of under 15 meV between them count as one.", "The undoped values hang on the gap, and the coefficient above all on the assumption that electrons and holes have the same relaxation time. At 900 K the two sets disagree even in its sign, so the bands alone don't settle it. At 900 K they hold only for a perfect crystal, since a real one's defects can outnumber so few carriers. At 300 and 600 K the gap is too wide for the sums to give them.", "The remaining notes are on the crystal's structure and ground state.", "At its size, the gap in r²SCAN is typically 20 to 40% too narrow, by our tests, and can be under half the real one."], "on_the_method": {"known_error": "In our only tests with gaps over 1 eV in r²SCAN, on three oxides and TiCoSb, whose gaps reach 2.2 eV, it fell short of all 14 measured coefficients, typically by a third."}}, "run_times": {"this_property": ["r²SCAN+SOC single point with band energies, 4 runs (5 atoms, 144 k-points): from 9 s (bands at 54 k-points) to 17 s (bands at 253 k-points) on 16 vCPUs (AMD EPYC), summing to 54 s.", "r²SCAN+SOC single point with band energies, 4 runs (5 atoms, 144 k-points): from 9 s (bands at 4 k-points) to 13 s (bands at 24 k-points) on 4 vCPUs (AMD EPYC), summing to 44 s.", "Gaussian-process model of a hybrid's correction to the bands, 4 runs: 1 to 2 s each on 4 vCPUs (AMD EPYC), summing to 5 s.", "HSE06+SOC single point with band energies, 3 runs (5 atoms, 75 k-points, light settings): from 36 s to 41 s (both of those: bands at 20 k-points) on 16 vCPUs (AMD EPYC), summing to 1.9 min.", "BoltzTraP2, band interpolation and Boltzmann transport (5 atoms, 6 bands, 637 irreducible k-points): 33 s on 4 vCPUs (AMD EPYC).", "BoltzTraP2, band interpolation and search for valleys (5 atoms, 6 bands, 637 irreducible k-points): 32 s on 4 vCPUs (AMD EPYC).", "Together these used 53 vCPU-minutes."]}}